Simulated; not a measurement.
{"formula": "LiPa2UO8", "space_group": "F222", "property": "refractive index and optical absorption", "method": {"name": "r²SCAN by independent particles, moved to HSE06's gap, without excitons, local fields, phonons or spin–orbit coupling", "program": "dft", "known_error": "We have no test on magnets, and in our tests on 54 other crystals with direct gaps over 1.2 eV, it missed the refractive index measured below the gap by 3% on average."}, "notes": ["Spin–orbit coupling, which is left out, splits a partly filled f shell, and may change the gap and this spectrum markedly.", "The onsets share the error of HSE06's gap. We have no test on such magnets, and in our tests on four magnetic dioxides of actinides HSE06 missed the measured gap by 0.3 eV on average.", "Coordinates of k are in the reciprocal axes of the conventional cell.", "The remaining notes are on the crystal's structure and ground state.", "Few compounds of Pa have been made, so a missing competing phase is likelier than usual.", "A partly filled 5f shell has several states in r²SCAN, and a calculation can end in one that is up to 0.1 eV per atom above the lowest, with another gap and another ranking of the magnetic orders. An order of the 5f electrons can distort a crystal far more here than it really does: in our tests it strained a cubic one by 3.5%.", "The ground state's moments on uranium are the spins alone, without the orbital moments that spin–orbit coupling brings. The real moments on uranium, and their order, may be quite different, or they may vanish.", "r²SCAN puts the filled 5f levels of uranium too high and the empty ones too low, so the real gap may be much wider than r²SCAN's, as it was by 1.5 to 2 eV in our tests of three dioxides.", "The ground state's two gaps alone don't show whether spin–orbit coupling has inverted the bands.", "With spin–orbit coupling a gap in r²SCAN is usually too narrow, unless the bands are inverted, so it needn't be nearer the real one than the gap without.", "r²SCAN can choose the wrong magnetic order, or give one to a crystal that really has none."], "caution": "The crystal's structure or ground state is in some doubt; see the notes after the results.", "values": {"refractive_index_at_long_wavelengths": 2.18, "electronic_permittivity": 4.75, "refractive_index_at_589_nm": 2.24, "refractive_index_at_589_nm_by_polarisation": {"along a": 2.27, "along b": 2.21, "along c": 2.23}, "birefringence_at_long_wavelengths": 0.06, "birefringence_at_589_nm": 0.059, "abbe_number": 25, "onset_of_direct_absorption_at_1_per_μm_eV": 3.12, "onset_above_band_gap_eV": 0.14, "onset_of_direct_absorption_at_10_per_μm_eV": 5.28, "direct_absorption_at_589_nm_per_μm": 0, "efficiency_of_an_ideal_solar_cell_0.5_μm_thick_by_direct_absorption_percent": 2.8}, "structure": {"cell": {"a": 7.421, "b": 7.641, "c": 10.633}, "sites": [["Li", "4a", 0, 0, 0], ["Pa", "4b", 0, 0, 0.5], ["Pa", "4c", 0.25, 0.25, 0.25], ["U", "4d", 0.25, 0.25, 0.75], ["O", "16k", 0.0159, 0.2465, 0.6286], ["O", "16k", 0.2379, 0.0144, 0.3716]], "relaxed_in": "r²SCAN", "starting_structure": "a calculated one from the Alexandria database"}, "ground_state": {"method": "r²SCAN", "program": "dft", "energy_above_hull_meV_per_atom": 12, "magnetic_order": "ferromagnetic", "kind_of_order_is_decided_in_this_method": false}, "notes_on_the_results": {"notes": ["Every transition is moved up by 2.11 eV, which makes the least direct gap 3.12 eV, as in HSE06. The band gap in HSE06 is 2.98 eV, and without phonons nothing is absorbed between the two.", "The transition across r²SCAN's least direct gap, at the zone-boundary point k = (0.5, 0.5, 0.5), is forbidden or nearly so: its Kane energy 2|p|²/m is under 0.01 eV. No transition at that point up to 3.0 eV higher has a mean Kane energy of 1 eV.", "Up to 10 eV, the mean ε₂, smoothed by 0.1 eV, has peaks of 0.51 at 3.3 eV, 0.45 at 4.5 eV and 6.9 at 6.6 eV.", "Sunlight (AM1.5G) offers 2.0 mA/cm² above the band gap of 2.98 eV, of which a film 500 nm thick on a mirror, with no reflection at its front, absorbs 1.1 by direct transitions. With only the radiative loss of a perfect absorber with that gap, a film's efficiency would be 2.8%. That is as uncertain as the absorption near the edge.", "The shift exceeds the gap that it corrects, so the strength of the absorption near the edge is uncertain. Where that absorption is strong, the index is uncertain too, even at long wavelengths. In a magnet one shift for all transitions is crude, and those within an ion's own shell, which colour many such crystals, are missing. With Pa and uranium, spin–orbit coupling could lower the edge by anything from almost nothing to about 1.2 eV, and no value from this spectrum is corrected for that. If p, d or f levels of Pa and uranium form a band edge, spin–orbit coupling mixes them, which can brighten a weak or forbidden transition, though not one that parity forbids. r²SCAN misplaces the f levels of Pa and uranium, so the transitions from or to them are unreliable.", "The remaining notes are on the crystal's structure and ground state.", "The crystal's relaxation began in space group I-4m2 with 12 atoms in the primitive cell, and didn't keep that symmetry.", "The magnetic order is undecided, since the lowest states are too close to rank with confidence."]}, "run_times": {"this_property": ["HSE06 single point with band energies, 2 runs (12 atoms, 4×4×4 k-mesh, bands at 1 k-point, spin-polarised): 90 s to 1.7 min each on 16 vCPUs (Intel Xeon).", "PBEsol+U single point, 2 runs (12 atoms, 16 k-points, spin-polarised): 16 to 17 s each on 4 vCPUs (Intel Xeon).", "PBEsol+U search for the lowest filling of the orbitals (12 atoms, 16 k-points, spin-polarised, light settings): 52 s on 4 vCPUs (Intel Xeon).", "r²SCAN single point with independent-particle optics, 2 runs (12 atoms, 245 k-points, spin-polarised): 94 s (1 k-point for the optics, 52 empty bands) and 11 min (71 empty bands, k·p interpolation between the k-points) on 4 vCPUs (Intel Xeon).", "Together these used 1.8 vCPU-hours."]}}